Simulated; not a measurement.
{"formula": "Ti4ZnGe7", "space_group": "I-4m2", "property": "optical response and colour of a metal", "method": {"name": "r²SCAN", "program": "dft", "known_error": "In our tests on 21 metals, its reflectance near 633 nm missed the measured one by 4 percentage points in the median, but by 19 to 28 in copper, TiN and AuAl₂, and in an earlier test by 38 in VN."}, "notes": ["The spectrum is that of independent particles, without local fields or spin–orbit coupling. The free electrons' damping isn't calculated, but taken as 0.1 eV. The transitions between bands are smeared by 0.1 eV, and their lifetimes, which would smooth peaks and dips, are left out.", "A reflectance is a flat surface's at normal incidence, and the colour is that of its mirror reflection in daylight. They and ε are means over polarisations. The film is free-standing and has that mean ε, and the sunlight is AM1.5G. The sphere is far smaller than the wavelength, and a value for a range is a mean over photon energy.", "The lowest plasmon is taken as the first energy at which ε₁ rises through zero with an ε₂ under 2, or under 5 if that zero is sharp. The strongest peak of energy loss can lie far higher. Over 8 eV ε₁ often grazes zero, so the plasmon can be many eV wide, and another zero could have counted. Its energy hasn't been tested against measurement."], "structure": {"cell": {"a": 3.657, "c": 28.493}, "sites": [["Ti", "4e", 0, 0, 0.1777], ["Ti", "4f", 0, 0.5, 0.0758], ["Zn", "2a", 0, 0, 0], ["Ge", "2b", 0, 0, 0.5], ["Ge", "2c", 0, 0.5, 0.25], ["Ge", "2d", 0, 0.5, 0.75], ["Ge", "4e", 0, 0, 0.3471], ["Ge", "4f", 0, 0.5, 0.588]], "relaxed_in": "r²SCAN", "starting_structure": "a calculated one, made by putting other elements into a structure from the Materials Project or the Crystallography Open Database and relaxing it with the learned potential PET-OMat"}, "values": {"unscreened_plasma_energy_of_free_electrons_eV": 2.68, "least_unscreened_plasma_energy_over_polarisations_eV": 1.52, "polarisation_of_plasmon_and_onset": "across c", "lowest_plasmon_eV": 17.95, "interband_onset_eV": null, "reflectance_percent": {"450 nm": 53, "550 nm": 55, "633 nm": 53, "650 nm": 53}, "permittivity_at_633_nm": {"ε1": 12, "ε2": 26}, "interband_ε2": {"0.5 eV": 47, "0.75 eV": 32, "1 eV": 36, "1.25 eV": 33, "1.5 eV": 29, "2 eV": 27, "3 eV": 22, "5 eV": 14}, "colour_CIELAB": {"L*": 79, "a*": -2, "b*": 1, "C*": 2}, "sunlight_absorbed_by_an_opaque_piece_percent": 44, "daylight_through_a_10_nm_film_percent": 16, "width_of_hyperbolic_range_eV": 0.0, "absorption_of_a_small_sphere_in_water_um2_per_um3": {"400 to 700 nm": 9.4, "700 to 1350 nm": 3.7}, "mean_interband_ε2_from_800_to_2500_nm": 34}, "ground_state": {"method": "r²SCAN", "program": "dft", "energy_above_hull_meV_per_atom": 31, "magnetic_order": "none"}, "notes_on_the_results": {"notes": ["The free electrons' plasma energy is 2.68 eV (3.1 across c and 1.5 along c). The plasmon is given for light polarised across c, where the crystal conducts best. That polarisation's ε₁ first rises through zero at 0.68 eV, but with an ε₂ of 30 that is too damped to count as a plasmon. The lowest zero that is sharp, or has little loss, is the plasmon at 17.95 eV.", "For light polarised across c, the ε₂ of the transitions between bands is already over 1 at 0.3 eV, the lowest energy that is looked at, so no onset is given. A clear window, in which it stays under 1 just above the plasmon, is looked for only where the plasmon lies under 5 eV.", "At 633 nm, by axis, ε is 8.1 + 20i across c and 20 + 39i along c. Depending on the polarisation, it reflects 49% across c and 60% along c, a contrast of 11 points.", "The absorption of a small sphere of it in water has no strong, clear peak between 0.5 and 5 eV, but rises to 37 μm² per μm³ by 5 eV. The sphere's plasmon needs ε₁ near −3.5 and a small ε₂.", "From 3.59 eV to 4.26 eV, ε₁ is negative for one polarisation and positive for another, and that is the widest of several such stretches. But to count as hyperbolic it has to be larger in size than ε₂ in both, and no such range is 0.05 eV wide. Within that stretch it comes nearest at 3.98 eV, where ε is −2.9 + 20i across c and 2.5 + 18i along c."]}, "run_times": {"this_property": ["r²SCAN single point with independent-particle optics (12 atoms, 288 k-points, 158 bands, k·p interpolation between the k-points): 2.0 min on 4 vCPUs (AMD EPYC)."]}}